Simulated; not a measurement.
{"material": "amorphous Nd₁O₀.₉₁N₀.₃₉ on 4H-SiC", "family": "amorphous insulators on GaN and silicon carbide", "design": {"channel": "4H-SiC", "host": "Nd", "guest": null, "share": 0.4, "nitrogen": 0.3}, "what": "band alignment of amorphous Nd₁O₀.₉₁N₀.₃₉ on 4H-SiC(0001)", "method": "The line-up is the mean of 10 stacks in r²SCAN, and the insulator's edges are the median of 6 vibrating cells in dielectric-dependent PBE0. All were quenched with the learned potential PET-MAD. The channel's edges are HSE06's, with spin–orbit coupling. The code is our DFT code, but for the channel's lattice and spin–orbit shift and the permittivity, which are VASP's. The interfaces are abrupt, with no interlayer. A stack has a gap if r²SCAN gives it over 0.3 eV at its one k-point. The others are averaged in, and the barriers are unsound if they are the majority. The optical permittivity is from r²SCAN in VASP.", "check_against_measurements": {"summary": "Barriers for holes were compared with 18 photoemission values from three groups, mostly of simple oxides on GaN. A change of insulator within one group's values was 0.63 eV off, against 1.03 eV for predicting no change, but among the metal oxides alone it was hardly better than predicting no change. Barriers for electrons failed the same check (1.6 eV off, no better than no change), and oxynitrides, the interface's own dipole and the other properties are unchecked.", "properties": {"barrier for holes": {"bar": "missed, with an error in a change of 0.63 eV, where 0.5 was allowed and predicting no change gives 1.03", "least_change_taken_as_resolved": "0.65 eV"}}, "failed": {"barrier for electrons": "an error in a change of 1.63 eV, against a bar of 0.50 and 1.60 for predicting no change"}}, "known_limit": "Against 12 measured cases on GaN and SiC, ten of this method's conduction edges were within about 0.8 eV, as often high as low. MgO's was about 3 eV too low, and that of an oxide of Al and Ti 1.5 eV too high. So a change in the barrier for electrons between insulators was no better than predicting none. Where our DFT code holds a lanthanide's 4f shell in the core, it uses pslibrary's PAW files with an added f projector. That projector was set by agreement with VASP, so a repeat in VASP isn't wholly independent.", "caveats": ["The learned potential treated Nd as La. DFT has Nd with its 4f shell in the core, so the edges leave out any 4f levels.", "By our own rule, a cell is partly crystallised if its cations' strongest Bragg peak is over half a perfect crystal's. Glassy ones have 0.15 to 0.4 of it, and some lie between.", "The hybrid's gaps of these glasses can miss those of real films by about 2 eV either way. Silica's is 9.9 eV against a measured 8.9 (Afanas'ev and Stesmans, 2000), and MgO's barriers on GaN are 2.3 eV for holes and 0.1 for electrons, against a measured 1.2 and 2.8 (Supardan and colleagues, 2019)."], "percent_of_stacks_with_a_gap": 100.0, "channel_gap_ev": 3.137, "values": {"electron_barrier_ev": -0.568, "hole_barrier_ev": 0.248, "insulator_gap_ev": 2.816, "density_g_cm3": 6.301, "optical_permittivity": 5.046}, "standard_errors_of_sampling": {"electron_barrier_ev": 0.159, "hole_barrier_ev": 0.092, "insulator_gap_ev": 0.138, "density_g_cm3": 0.08, "optical_permittivity": 0.059}, "partly_crystallised_but_counted_with_the_rest": {"stacks": "1 of 10", "cells_of_the_glass": "0 of 6"}, "definitions": "The barrier for holes is the channel's valence edge less the insulator's, and that for electrons is the insulator's conduction edge less the channel's. By our own rule, the glass's valence edge passes over one filled level for every 20 anions, which in oxides usually puts it 0.2 to 0.7 eV under the highest, and with nitrogen can put it further. Its conduction edge passes over up to as many empty levels that are spread over fewer than ten atoms.", "run_times": ["r²SCAN and HSE06 on the channel's crystal in our DFT code (8 atoms): 8 s on 16 vCPUs (Intel Xeon).", "melt, quench and vibrations of the glass with PET-MAD, 6 runs (92 atoms): 1,351 to 1,465 s each on 4 vCPUs (AMD EPYC).", "r²SCAN relaxation of the glass in our DFT code, 6 runs (92 atoms): 174 to 1,582 s each on 16 vCPUs (AMD EPYC, Intel Xeon).", "levels of the glass in our DFT code, once with HSE06 and twice with dielectric-dependent PBE0, 6 runs (92 atoms): 245 to 805 s each on 16 vCPUs (AMD EPYC, Intel Xeon).", "melt and quench of the insulator on the channel with PET-MAD, 10 runs (266 atoms): 757 to 1,638 s each on 16 vCPUs (AMD EPYC, Intel Xeon).", "r²SCAN relaxation of the stack in our DFT code, 10 runs (362 atoms): 244 to 1,199 s each on 16 vCPUs (AMD EPYC, Intel Xeon)."]}